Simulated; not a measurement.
{"formula": "ZnSnP2", "space_group": "I-42d", "property": "a first look at the phonon spectrum and its stability", "method": {"name": "harmonic phonons in a learned potential, starting from the crystal as relaxed in r²SCAN", "program": "the learned potential PET-OMat", "settings": {"potential": "PET-OMat"}, "run_in": "PET-OMat", "by_quantity": ["standard entropy: PET-OMat, harmonic, on a structure that the potential relaxed and DFT didn't, at 298 K", "heat capacity: PET-OMat, harmonic, at constant volume, on a structure that the potential relaxed and DFT didn't, at 298 K", "highest phonon at Γ without LO–TO splitting: PET-OMat, harmonic, on a structure that the potential relaxed and DFT didn't"], "in_general": "The potential, and not DFT, relaxes the crystal. Force constants come from moving each atom in a supercell. A potential has no electric fields or spins, so the LO–TO splitting is missing. In PET-MAD, 14 of 217 non-magnetic crystals known at room temperature have imaginary modes, and nine in ten of the stable ones' entropies lie within 8% of measured ones (CRC Handbook; Robie and Hemingway, 1995). The potential gives the forces, and no DFT is run. Our own scripts relax the crystal, and find the force constants and frequencies at the calculated wavevectors. phonopy interpolates, and the scripts sum over its modes."}, "notes": ["Dispersion: every mode's frequency in cm⁻¹ along three lines from Γ, in the reciprocal axes of the conventional cell, up to the wave that doubles the primitive cell. A point with * is interpolated."], "structure": {"cell": {"a": 5.651, "c": 11.324}, "sites": [["Zn", "4a", 0, 0, 0], ["Sn", "4b", 0, 0, 0.5], ["P", "8d", 0.2283, 0.25, 0.125]], "relaxed_in": "r²SCAN", "starting_structure": "a calculated one from the Materials Project"}, "values": {"has_no_imaginary_phonon_by_a_learned_potential": true, "lowest_optical_phonon_at_Γ_(negative_if_imaginary)_by_a_learned_potential_in_cm⁻¹": 82, "highest_phonon_at_Γ_without_the_LO_shift_by_a_learned_potential_in_cm⁻¹": 342, "lowest_phonon_among_the_waves_that_double_the_cell_(negative_if_imaginary)_by_a_learned_potential_in_cm⁻¹": 61, "most_imaginary_phonon_(negative_or_0_if_there_is_none)_by_a_learned_potential_in_cm⁻¹": 0, "top_of_the_phonon_spectrum_by_a_learned_potential_in_cm⁻¹": 344, "mean_phonon_frequency_by_a_learned_potential_in_cm⁻¹": 211, "ratio_of_the_lowest_phonon_gap's_upper_edge_to_its_lower_(1_if_there_is_no_gap)_by_a_learned_potential": 1.48, "zero-point_energy_by_a_learned_potential_in_meV_per_atom": 39.2, "vibrational_entropy_at_298_K_by_a_learned_potential_in_J/(K·mol_of_atoms)": 30.2, "harmonic_heat_capacity_at_298_K_by_a_learned_potential_in_J/(K·mol_of_atoms)": 22.5}, "notes_on_the_results": {"notes": ["Harmonic phonons in the learned potential PET-OMat, which learned PBE, from moving each atom in a supercell at least 16 Å across. The potential itself relaxed the crystal, to 23.22 Å³ per atom, and every value here is for that structure, which DFT didn't relax. The potential has no electric fields, so a polar insulator's LO–TO splitting is missing, and the top of its spectrum may be too low.", "Stability: no mode is imaginary at the wavevectors that were calculated, and the interpolation finds none between them, though it can miss a weak instability to a uniform strain.", "At Γ the optical modes are at 82 (×2), 98, 100, 114 (×2), 169 (×2), 193, 290, 291, 300 (×2), 304, 310 (×2), 320 (×2), 324, 337 and 342 cm⁻¹. The whole spectrum's top is 344 cm⁻¹.", "On the zone's boundary, where a wave doubles the cell, the lowest mode at each point is 61 cm⁻¹ at q = (1/2, 1/2, 0), 67 cm⁻¹ at q = (1/2, 0, 1/2) and 69 cm⁻¹ at q = (0, 0, 1). The softest has 61% of its kinetic energy on Sn, 20% on P and 18% on Zn. Sn moves furthest. Here q is in the reciprocal axes of the conventional cell.", "Branches, with each element's share of their kinetic energy: 12 from 0 to 193 cm⁻¹ (43% Zn, 43% Sn, 14% P); 12 from 286 to 344 cm⁻¹ (86% P). The gap between them is 93 cm⁻¹ wide, and the frequency of its upper edge is 1.48 times that of its lower edge.", "The mean frequency is 211 cm⁻¹. By element it is 143 for Zn, 133 for Sn and 284 for P. At 298 K the root-mean-square displacement along one axis, averaged over all directions, is 0.104 Å for Zn, 0.092 Å for Sn and 0.092 Å for P.", "The zero-point energy is 39.2 meV per atom, and the vibrational free energy, with it, is −8 meV per atom at 298 K, −131 at 600 K and −352 at 1000 K. At 298 K the entropy is 30.2 and the heat capacity at constant volume 22.5 J/(K·mol of atoms), which is 90% of 3R. These leave out anharmonicity, thermal expansion and any part of the electrons or spins.", "Along (ζ, 0, 0), ζ = 0: 0 (×3), 82 (×2), 98, 100, 114 (×2), 169 (×2), 193, 290, 291, 300 (×2), 304, 310 (×2), 320 (×2), 324, 337, 342; ζ = 1/4*: 40, 46, 68, 90, 92, 94, 98, 111, 111, 164, 164, 183, 290, 293, 299, 302 (×2), 307, 316, 317, 325, 333, 339, 344; ζ = 1/2: 69, 71, 73, 78, 98, 103, 105, 114, 129, 152, 154, 169, 286, 298, 299, 302, 303, 306, 314, 318, 335, 338, 338, 343; ζ = 3/4*: 70, 72, 76, 84, 85, 89, 94, 97, 136, 137, 174, 181, 290, 296, 304, 305, 307, 310, 316, 316, 330, 334, 334, 337; ζ = 1: 70 (×2), 71 (×2), 83 (×2), 86 (×2), 131 (×2), 191 (×2), 296 (×2), 307 (×2), 311 (×2), 318 (×2), 324 (×2), 333 (×2).", "Along (ζ, ζ, 0), ζ = 0: as above; ζ = 1/8*: 24, 32, 53, 82, 94, 95, 96, 112, 112, 166, 167, 188, 291, 291, 300, 301, 303, 308, 315, 317, 323, 330, 338, 344; ζ = 1/4: 45, 63, 80, 83, 86, 93, 101, 108, 111, 167, 168, 176, 290, 295, 299, 300, 304, 306, 314, 315, 333, 335, 339, 344; ζ = 3/8*: 58, 67, 73, 79, 79, 81, 91, 111, 131, 165, 176, 176, 288, 296, 298, 299, 309, 309, 313, 314, 329, 330, 340, 341; ζ = 1/2: 61 (×2), 62 (×2), 77 (×2), 105 (×2), 152 (×2), 181 (×2), 291 (×2), 298 (×2), 312 (×2), 314 (×2), 325 (×2), 338 (×2).", "Along (0, 0, ζ), ζ = 0: as above; ζ = 1/4*: 24 (×2), 35, 81 (×2), 96, 98, 109 (×2), 173 (×2), 189, 292, 293, 299 (×2), 310 (×2), 313, 320 (×2), 325, 336, 341; ζ = 1/2: 45 (×2), 68, 80 (×2), 91, 94, 99 (×2), 176, 181 (×2), 296, 297, 298 (×2), 311 (×2), 319 (×2), 325, 327, 334, 340; ζ = 3/4*: 60 (×2), 76 (×2), 85, 85, 89 (×2), 102, 157, 188 (×2), 296 (×2), 303, 303, 311 (×2), 318 (×2), 324, 327, 331, 339; ζ = 1: 70 (×2), 71 (×2), 83 (×2), 86 (×2), 131 (×2), 191 (×2), 296 (×2), 307 (×2), 311 (×2), 318 (×2), 324 (×2), 333 (×2)."]}, "run_times": {"this_calculation": ["The learned potential PET-OMat, relaxation, and finite-displacement phonons in a supercell (256 atoms, 48 displacements): 37 s on 4 vCPUs (AMD EPYC).", "phonopy, phonon spectrum and thermal properties from given force constants (8 atoms): 2 s on 4 vCPUs (AMD EPYC).", "phonopy, phonon dispersion from given force constants (8 atoms): 2 s on 4 vCPUs (AMD EPYC).", "Together these used 2.7 vCPU-minutes."]}}